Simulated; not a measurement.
{"formula": "K4BiSc3O8", "space_group": "R-3m", "property": "relaxed structure and formation energy", "method": {"name": "r²SCAN", "program": "dft", "known_error": "On oxides and halides in our tests, it missed measured formation enthalpies by 0.07 eV per atom and volumes by 1% on average. Its competing phases and elements may have used any of our builds. Put on one zero, their energies agreed within 0.13 meV per atom in nine of ten, but about one magnetic run in fifty ended in another state."}, "notes": ["A learned potential took the relaxation's first steps, and DFT finished it. No distortion of lower symmetry was looked for, except any that an order of spins or orbitals brings, so the crystal may be unstable against one.", "The values with spin–orbit coupling rest on a further run, with no atom moved. All the others leave it out. In our tests on four compounds of Pb, formation energies lay 0.12 eV per atom below measured enthalpies on average without the coupling, and 0.03 below with it.", "The hull is built from a list of measured and predicted phases of these elements, in the same method. Most of those were relaxed by a learned potential and then loosely by DFT, which in a few left the potential's cell as it was.", "In our tests the cohesive energies of 22 transition metals missed by 0.4 eV per atom on average, and a compound carries its elements' errors in proportion.", "Without spin–orbit coupling, which lowers free atoms of Tl, Pb, Bi and Po, the cohesive energy is too high.", "A label such as K1 counts that element's sites, in the structure's order.", "Our list of phases has no other structure of this formula, so none was compared.", "With spin–orbit coupling a gap in r²SCAN is usually too narrow, so it needn't be nearer the real one than the gap without."], "caution": "Some of these results are doubtful; see the notes after them.", "values": {"formation_energy_eV_per_atom": -2.58, "energy_above_hull_meV_per_atom": 62, "cohesive_energy_eV_per_atom": 5.11, "band_gap_eV": 2.83, "density_g_per_cm3": 4.46, "volume_Å3_per_atom": 14.6, "magnetic_order": "none", "formation_energy_with_spin_orbit_eV_per_atom": -2.551, "band_gap_with_spin_orbit_eV": 2.55, "dimensions_of_bonding": 3, "is_polar": false, "nearest_neighbours_Å": {"Sc–O": 2.16, "Bi–O": 2.35, "K–O": 2.63}, "neighbours": {"K1": "6 O at 2.63 Å", "K2": "6 O (2 at 2.74 and 4 at 2.78 Å) [KO₆ octahedron, angles 74 to 106°]", "Bi": "6 O at 2.35 Å [BiO₆ octahedron, angles 81 to 99°]", "Sc": "6 O (4 at 2.16 and 2 at 2.21 Å) [ScO₆ octahedron, angles 81 to 99°]", "O1": "3 Sc at 2.21 Å and 3 K at 2.74 Å", "O2": "2 Sc at 2.16 Å, 1 Bi at 2.35 Å and 3 K (1 at 2.63 and 2 at 2.78 Å)"}, "shortest_distances_of_other_pairs_Å": {"K–K": 3.32, "Bi–Sc": 3.32, "Sc–Sc": 3.32, "K–Bi": 3.61, "K–Sc": 3.61}, "lowest_mixture_of_other_formulas": [{"formula": "KScO2", "space_group": "R-3m", "share_of_atoms": 0.75, "formation_energy_eV_per_atom": -3.025, "structure_is_from": "the Materials Project"}, {"formula": "KBiO2", "space_group": "C2/c", "share_of_atoms": 0.25, "formation_energy_eV_per_atom": -1.496, "structure_is_from": "the Materials Project"}], "energy_above_that_mixture_meV_per_atom": 62}, "structure": {"cell": {"a": 6.637, "c": 18.377}, "sites": [["K", "3a", 0, 0, 0], ["K", "9e", 0.5, 0, 0], ["Bi", "3b", 0, 0, 0.5], ["Sc", "9d", 0.5, 0, 0.5], ["O", "6c", 0, 0, 0.2265], ["O", "18h", 0.1542, 0.8458, 0.1056]], "relaxed_in": "r²SCAN", "before_relaxation": {"source": "a calculated one from the Alexandria database", "space_group": "R-3m", "cell": {"a": 6.705, "c": 18.565}, "sites": [["K", "3a", 0, 0, 0], ["K", "9e", 0.5, 0, 0], ["Bi", "3b", 0, 0, 0.5], ["Sc", "9d", 0.5, 0, 0.5], ["O", "6c", 0, 0, 0.2264], ["O", "18h", 0.1543, 0.8457, 0.1056]]}}, "notes_on_the_results": {"notes": ["Through its 6 O, Bi shares edges with 6 Sc. Through its 6 O, Sc shares edges with 2 Bi and 4 Sc. That count leaves out K.", "The formation energy is relative to bcc K, rhombohedral Bi, hcp Sc (ferromagnetic in r²SCAN, unlike the real metal; the moments lower that metal by about 40 meV per Sc atom) and O₂ molecules.", "No moments survive from a start with parallel spins.", "Whether the band gap is direct is left open, since the calculated cell is nearly 4 copies of a smaller one, whose bands it folds together.", "Without spin–orbit coupling, a wide gap in r²SCAN of an oxide of Bi is typically within about 10% of the measured edge of absorption."]}, "run_times": {"relaxation_and_ground_state": ["The learned potential PET-MAD, first guess at the structure, which DFT may not use (16 atoms): 9 s on 4 vCPUs (AMD EPYC).", "r²SCAN single point, 3 runs (16 atoms): from 9 s (3×3×3 k-mesh) to 21 s (196 k-points) on 4 vCPUs (Intel Xeon), summing to 45 s.", "r²SCAN relaxation (16 atoms, 50 k-points, 6 steps): 18 s on 4 vCPUs (Intel Xeon).", "r²SCAN single point with band energies, 2 runs (16 atoms, 50 k-points): 16 s (bands at 15 k-points) and 24 s (bands at 49 k-points) on 4 vCPUs (Intel Xeon).", "r²SCAN single point with band energies (16 atoms, 50 k-points, bands at 56 k-points): 4 s on 16 vCPUs (AMD EPYC).", "r²SCAN+SOC single point with band energies, 2 runs (16 atoms, 3×3×3 k-mesh): 8 s (bands at 9 k-points) and 9 s (with a search for the band edges over many further k-points) on 16 vCPUs (Intel Xeon).", "Together these used 13 vCPU-minutes."]}}